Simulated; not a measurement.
{"formula": "GaS", "space_group": "R-3m", "property": "one free layer's structure and bands, and the energy to peel it off the crystal", "method": {"name": "r²SCAN+rVV10, with HSE06 for the gap that is marked so", "program": "dft", "known_error": "In our tests its exfoliation energies lay within the wide scatter of measurements for three crystals and 35% under the one measurement for a fourth, the gaps of 11 monolayers were on average a fifth narrower than tunnelling spectra give on a substrate (which itself narrows them), and the ionisation energies of three dichalcogenides were within 0.15 eV of the usual values on a substrate, so that with the narrow gaps their affinities came out 0.4 to 0.6 eV too large, while wide-gap BN's ionisation energy was 1.5 eV too small. Those tests were all without HSE06."}, "notes": ["The layer's values leave out spin–orbit coupling.", "The shortest contact between the crystal's layers is S–S.", "The layer was relaxed with about 14 Å of vacuum between its images, keeping its symmetry, and wasn't tested for distortions or unstable vibrations. Its cell is converged to about 0.3% by its stress, with any steps made between relaxations in fixed cells.", "The space group and the ground state are the bulk crystal's, as are the sizes of the errors in the later notes, though their warnings about the method hold for the layer too.", "The remaining notes are on the crystal's structure and ground state.", "A real form can lie above another if it is made at high pressure or temperature. DFT can also misrank two forms, as r²SCAN puts rutile above anatase, and hcp Co above bcc.", "The gap in r²SCAN+rVV10 is typically 20 to 30% too narrow, by our tests."], "caution": "Some of these results are doubtful; see the notes after them.", "structure": {"free_layer": {"layer_group_in_its_standard_setting": "p-3m1", "cell": {"a": 3.588, "b": 3.588, "gamma": 120.0}, "columns": ["element", "x", "y", "height_Å"], "atoms": [["Ga", 0.0, 0.0, -1.216], ["Ga", 0.0, 0.0, 1.216], ["S", 0.3333, 0.6667, -2.285], ["S", 0.6667, 0.3333, 2.285]], "relaxed_in": "r²SCAN+rVV10"}, "bulk_crystal": {"cell": {"a": 3.588, "c": 23.256}, "sites": [["Ga", "6c", 0, 0, 0.0523], ["S", "6c", 0, 0, 0.2351]], "relaxed_in": "r²SCAN+rVV10", "starting_structure": "a calculated one from the Materials Project"}}, "values": {"exfoliation_energy_meV_per_Å2": 15.4, "exfoliation_energy_meV_per_atom": 43, "layer_band_gap_eV": 2.98, "layer_gap_is_direct": false, "layer_least_direct_gap_eV": 3.09, "layer_valence_top_at": "a point 0.2 of the way from Γ to K", "layer_conduction_bottom_at": "M", "layer_band_gap_hse06_eV": 3.46, "layer_ionisation_energy_eV": 6.45, "layer_electron_affinity_eV": 3.48, "layer_magnetic_order": "none", "layer_thickness_between_outermost_nuclei_Å": 4.57, "layer_strain_when_freed_percent": 0.0, "layer_spacing_in_the_crystal_Å": 7.75, "shortest_contact_between_layers_Å": 3.8}, "ground_state": {"method": "r²SCAN+rVV10", "program": "dft", "energy_above_hull_meV_per_atom": 6, "magnetic_order": "none"}, "notes_on_the_results": {"notes": ["Where the edges lie is less sure than the gap, since other valleys may come close.", "In HSE06, by the DFT code, at the same positions and without spin–orbit coupling, the layer's gap is 3.46 eV, indirect by 0.14 eV. The crystal's gap in HSE06 is 2.41 eV.", "The remaining notes are on the crystal's structure and ground state.", "The crystal lies 6 meV per atom above another structure of this formula, a measured one (COD 9008966) in space group P6_3/mmc."]}, "run_times": {"this_property": ["r²SCAN+rVV10 single point, 6 runs (4 atoms): from 4 s (196 k-points) to 8 s (49 k-points, cell with vacuum) on 4 vCPUs (Intel Xeon), summing to 34 s.", "r²SCAN+rVV10 relaxation in a fixed cell, 2 runs (4 atoms, 49 k-points, cell with vacuum): 12 s (3 steps) and 13 s (4 steps) on 4 vCPUs (Intel Xeon).", "r²SCAN+rVV10 single point with band energies, 2 runs (4 atoms, 49 k-points, cell with vacuum): 5 s (bands at 24 k-points) and 9 s (bands at 40 k-points) on 4 vCPUs (Intel Xeon).", "HSE06 single point with band energies, 2 runs (4 atoms, bands at 2 k-points): 9 s (100 k-points) and 47 s (98 k-points, cell with vacuum) on 16 vCPUs (Intel Xeon).", "Together these used 20 vCPU-minutes."]}}